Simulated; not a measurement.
{"property": "core-level binding energies and their shifts (XPS)", "surface": "hydroxylated bixbyite Y₂O₃(111), with 3.1 bridging OH per nm²", "species": "What this step leaves on the surface.", "step": "Surface group's replacement, on hydroxylated bixbyite Y₂O₃(111), with 3.1 bridging OH per nm²: aniline replaces a surface OH with NHPh, releasing H₂O", "equation": "OH* + aniline → NHPh* + H₂O", "notation": "A star marks what is bound to the surface.", "molecules": ["aniline", "H₂O, water"], "structure_from": "r²SCAN+rVV10 in our DFT code relaxed it, after a search with a learned potential. In that functional the step's energy is +0.17 eV, where a negative one is downhill. That doesn't show that the step occurs, and the product may have lower forms.", "series": ["Core levels after a step on several surfaces: aniline replaces a surface OH with NHPh, releasing H₂O, changing the surface", "Core levels after a step on hydroxylated bixbyite Y₂O₃(111), with 3.1 bridging OH per nm²: HY replaces a surface OH with Y, releasing H₂O, changing the molecule HY"], "slab": "The slab was cut from the bulk crystal, with 3 trilayers, of which the lowest is held. Water was split on it, at places that were sought with the learned potential PET-MAD and ranked in r²SCAN+rVV10. Its back has the same ending, which is held too. Here its cell has 77 O, 48 Y, 17 H, N and 6 C in all, on 1.94 nm², which makes 0.52 of the added species per nm².", "definition": "A binding energy is the energy that takes one electron out of that atom's core shell, with the other electrons relaxed and the nuclei held, as in the main line of an X-ray photoelectron spectrum (XPS). It counts from the clean face's vacuum level, with the substrate's own lines held where they are on the clean face, as spectra are aligned in practice. A measured spectrum counts from the sample's Fermi level, and so lies several eV lower, so it's the distances between the lines here, the substrate's included, that compare with one. A shift is this line less the other, so that a positive one is a higher binding energy. Its initial-state part is the change in the depth of the shell's Kohn–Sham level without a hole, and its final-state part is the rest, which is negative where the hole is better screened. Satellites, multiplets and vibrations are left out.", "method": "Plane-wave PAW DFT in VASP 6.6.1, in r²SCAN, HSE06 and PBEsol, all on that one structure, with a cutoff of 450 eV, real-space projectors, Gaussian smearing of 0.05 eV, the Γ point, and the Coulomb kernel cut off across the vacuum. The PAW files are O, Y_sv, H, N_GW and C. Each energy is the difference of two self-consistent total energies, with and without the hole (ΔSCF). The hole is spherical and has no spin, and the rest of the core is frozen. The runs have no spin. The electron leaves the slab. Our own classical correction turns the thin slab, with a hole in every cell, into a thick solid with one hole. It treats the hole as a charge in a layered dielectric (after Komsa and Pasquarello, Phys. Rev. Lett. 110, 095505, 2013), whose permittivity is the slab's own answer to a field in r²SCAN. With a hole the bands' fillings are held, with few or no empty bands, so VASP's warnings of too few bands and of their order are expected. The energy is minimised until a step gains under 3 meV, or for at most 16 steps (twice, if those still gain over 30), in PBEsol from the ground state's orbitals, and then in each other functional from the last one's. That aims at the state which grows out of the ground state, though where the hole pulls an empty level down, electrons can drift into it. Charges are Bader's, from critic2, and count the hole's own. They're only a rough guide to a shift, since a hole makes its atom's basin swell, and the border between two atoms of one element moves easily. So a species' gain of Bader electrons overstates what the hole draws from the slab, most of all where its atom is bonded to the surface. A bond here is a distance within about 0.4 Å of the sum of two covalent radii.", "scale": "The calculation gives only differences, so each functional is made to match one measured line of each element, which no shift depends on: N 1s at 405.52 eV in NH3 gas (as given by Jana and Herbert, 2023); C 1s at 290.84 eV in CH4 gas (as given by Wang and Chong, 2025); Y 3d5/2 at 155.8 eV from the Fermi level in yttrium (as given by the X-Ray Data Booklet), with HSE06 made to match r²SCAN on YCp3 gas instead; O 1s at 539.9 eV in H2O gas (as given by Ozaki et al., 2016). ", "known_errors": "Our lab check was on OH, water and small molecules on oxides, half of them on TiO₂. r²SCAN missed 14 measured shifts between two lines of one element in one sample by 0.30 eV on average, or 11% of their mean size (HSE06 by 0.31 eV and PBEsol by 0.29 eV), and by 1.1 at most, and had the right sign in 14 of the 14 of 0.2 eV or more. It missed 4 distances between lines of unlike elements by 0.34 eV on average, or 0.16% (HSE06 by 0.26 eV and PBEsol by 0.53 eV), and by 0.5 at most. That met our own marks. It had no case like this one, with such a species on this sort of substrate, so these values' errors may be larger. A transition metal's own line in a compound is less sure: r²SCAN missed 6 measured shifts of Ti, Cr, Fe and Co between gases by 0.45 eV on average, or 18% (HSE06 by 0.30 eV). The scale of Y is set in a metallic crystal, and carries over to other materials less well. On such scales r²SCAN's binding energies of gases were off from measurements by -0.1 to +0.1 eV for Sn, -1.2 to -0.3 eV for Ti, -1.1 to -0.3 eV for Cr, +0.3 to +0.4 eV for Fe and +0.2 to +0.9 eV for Co (at most 0.3%), and no other element was tested. A distance between such a line and another element's has that error too, and shifts between like compounds should be surer. On the molecules by which we chose the PAW files, r²SCAN's shifts differed on average from those of all-electron PySCF, whose whole core relaxes, by 0.04 eV for N (1%; 8 molecules; 0.02 eV in the final-state part alone), 0.05 eV for C (1%; 10 molecules; 0.03 eV in the final-state part alone), 0.01 eV for Y (1%; 3 molecules; 0.03 eV in the final-state part alone) and 0.03 eV for O (2%; 8 molecules; 0.05 eV in the final-state part alone). In tests on a few insulators and semiconductors, a line moved by 0.03 eV on average and 0.16 at most with the holes twice as far apart, at the same coverage (21 holes, in PBEsol); by 0.03 eV on average and 0.10 at most with a thicker slab (9 holes, in PBEsol); by 0.01 eV on average and 0.08 at most with a finer k-mesh (15 holes, in PBEsol); by 0.03 eV on average and 0.13 at most with a cutoff of 600 eV and exact projectors (9 holes, in r²SCAN). Between our thin slabs of one compound, the distance of the substrate's own lines from each other varies by up to about 0.4 eV (0.7 in SrTiO₃). No shift of a surface species from a free molecule was checked against measurements, and such a one also has the error of the face's vacuum level. The lines are for this coverage, and include the field of the species in the other cells. In three PBEsol tests outside metals, a quarter of the coverage moved a line by 0.14 to 0.37 eV, or 14 to 27% of the species' change to the vacuum level. A line also depends on its structure: bonds 0.02 Å shorter moved one molecule's Hf 4f by 0.22 eV.", "substrate": {"about": "Its own lines are of a hole on one atom near the clean slab's middle, which is only 4 Å under its outermost atoms, moved by their initial-state shifts to the mean of that element's atoms there.", "binding_energy_eV": {"Y 3d5/2": {"r²SCAN": 159.92, "HSE06": 160.01, "PBEsol": 159.85}, "O 1s": {"r²SCAN": 532.89, "HSE06": 532.81, "PBEsol": 533.15}}, "standard_deviation_of_those_atoms'_levels_in_r²SCAN_eV": {"Y": 0.16, "O": 0.09}, "electronic_permittivity_in_the_slab's_middle_in_r²SCAN": 3.9, "change_of_the_vacuum_level_from_the_clean_face's_in_r²SCAN_eV": 0.31}, "lines": [{"line": "N 1s", "atom": "N1", "which_is": "N in C6H6N, bonded to H and C, and to Y of the surface", "atoms_like_it_with_itself": 1, "bond_lengths_ang": {"H": [1.02], "C": [1.35], "surface Y": [2.46]}, "height_over_the_clean_face's_outermost_heavy_atom_ang": 0.7, "binding_energy_eV": {"r²SCAN": 401.48, "HSE06": 401.46, "PBEsol": 401.56}, "shifts": [{"from": "free aniline's N bonded to 2 H and C", "eV": {"r²SCAN": -3.8, "HSE06": -3.82, "PBEsol": -3.75}, "initial-state_part_in_r²SCAN_eV": -1.7, "final-state_part_in_r²SCAN_eV": -2.1}], "in_r²SCAN": {"bader_charge_without_and_with_the_hole_e": [-1.41, -1.27], "species'_gain_of_bader_electrons_with_the_hole": 0.19, "correction_for_the_hole's_images_already_included_eV": 1.84}}, {"line": "C 1s", "atom": "C2", "which_is": "C in C6H6N, bonded to N and 2 C, and to Y of the surface", "atoms_like_it_with_itself": 1, "bond_lengths_ang": {"N": [1.35], "C": [1.43, 1.43], "surface Y": [3.06]}, "height_over_the_clean_face's_outermost_heavy_atom_ang": 1.0, "binding_energy_eV": {"r²SCAN": 289.91, "HSE06": 290.06, "PBEsol": 289.9}, "shifts": [{"from": "free aniline's C bonded to N and 2 C", "eV": {"r²SCAN": -1.43, "HSE06": -1.35, "PBEsol": -1.5}, "initial-state_part_in_r²SCAN_eV": -0.21, "final-state_part_in_r²SCAN_eV": -1.22}], "in_r²SCAN": {"bader_charge_without_and_with_the_hole_e": [0.54, -0.77], "species'_gain_of_bader_electrons_with_the_hole": 0.19, "correction_for_the_hole's_images_already_included_eV": 1.86}}, {"line": "C 1s", "atom": "C3", "which_is": "C in C6H6N, bonded to H and 2 C, and to Y of the surface", "atoms_like_it_with_itself": 2, "bond_lengths_ang": {"H": [1.09], "C": [1.38, 1.43], "surface Y": [2.87]}, "height_over_the_clean_face's_outermost_heavy_atom_ang": 1.3, "binding_energy_eV": {"r²SCAN": 288.33, "HSE06": 288.37, "PBEsol": 288.39}, "shifts": [{"from": "free aniline's C bonded to H and 2 C (the mean of 2 such atoms, at 289.86 eV in r²SCAN)", "eV": {"r²SCAN": -1.53, "HSE06": -1.54, "PBEsol": -1.57}, "initial-state_part_in_r²SCAN_eV": -0.26, "final-state_part_in_r²SCAN_eV": -1.27}], "in_r²SCAN": {"bader_charge_without_and_with_the_hole_e": [-0.16, -1.3], "species'_gain_of_bader_electrons_with_the_hole": 0.18, "correction_for_the_hole's_images_already_included_eV": 1.87}}, {"line": "C 1s", "atom": "C4", "which_is": "C in C6H6N, bonded to H and 2 C", "atoms_like_it_with_itself": 1, "bond_lengths_ang": {"H": [1.08], "C": [1.39, 1.4]}, "height_over_the_clean_face's_outermost_heavy_atom_ang": 1.5, "binding_energy_eV": {"r²SCAN": 288.39, "HSE06": 288.41, "PBEsol": 288.42}, "shifts": [{"from": "free aniline's C bonded to H and 2 C (the one at 289.69 eV in r²SCAN, 1.39 and 1.39 Å from its heavy neighbours)", "eV": {"r²SCAN": -1.3, "HSE06": -1.34, "PBEsol": -1.35}, "initial-state_part_in_r²SCAN_eV": -0.07, "final-state_part_in_r²SCAN_eV": -1.23}], "in_r²SCAN": {"bader_charge_without_and_with_the_hole_e": [-0.07, -1.28], "species'_gain_of_bader_electrons_with_the_hole": 0.17, "correction_for_the_hole's_images_already_included_eV": 1.9}}, {"line": "C 1s", "atom": "C5", "which_is": "C in C6H6N, bonded to H and 2 C", "atoms_like_it_with_itself": 2, "bond_lengths_ang": {"H": [1.08], "C": [1.38, 1.4]}, "height_over_the_clean_face's_outermost_heavy_atom_ang": 1.5, "binding_energy_eV": {"r²SCAN": 288.95, "HSE06": 289.06, "PBEsol": 288.94}, "shifts": [{"from": "free aniline's C bonded to H and 2 C (the mean of 2 such atoms, at 290.08 eV in r²SCAN)", "eV": {"r²SCAN": -1.12, "HSE06": -1.09, "PBEsol": -1.19}, "initial-state_part_in_r²SCAN_eV": 0.09, "final-state_part_in_r²SCAN_eV": -1.21}], "in_r²SCAN": {"bader_charge_without_and_with_the_hole_e": [0.0, -1.22], "species'_gain_of_bader_electrons_with_the_hole": 0.17, "range_of_the_like_atoms'_initial-state_shifts_from_this_one_eV": [0.0, 0.15], "correction_for_the_hole's_images_already_included_eV": 1.89}}, {"line": "Y 3d5/2", "atom": "Y6", "which_is": "surface Y bonded to 5 O, and to 2 C of the species", "atoms_like_it_with_itself": 1, "bond_lengths_ang": {"O": [2.24, 2.25, 2.25, 2.26, 2.29], "species C": [2.84, 3.06]}, "height_over_the_clean_face's_outermost_heavy_atom_ang": -1.6, "binding_energy_eV": {"r²SCAN": 160.13, "HSE06": 160.23, "PBEsol": 160.03}, "shifts": [{"from": "the substrate's own line", "eV": {"r²SCAN": 0.21, "HSE06": 0.22, "PBEsol": 0.17}, "initial-state_part_in_r²SCAN_eV": 0.32, "final-state_part_in_r²SCAN_eV": -0.11}], "in_r²SCAN": {"bader_charge_without_and_with_the_hole_e": [2.18, 2.46], "correction_for_the_hole's_images_already_included_eV": 1.65}}, {"line": "Y 3d5/2", "atom": "Y7", "which_is": "surface Y bonded to 5 O, and to C of the species", "atoms_like_it_with_itself": 1, "bond_lengths_ang": {"O": [2.16, 2.21, 2.28, 2.29, 2.31], "species C": [2.87]}, "height_over_the_clean_face's_outermost_heavy_atom_ang": -1.3, "binding_energy_eV": {"r²SCAN": 160.09, "HSE06": 160.18, "PBEsol": 160.0}, "shifts": [{"from": "the substrate's own line", "eV": {"r²SCAN": 0.17, "HSE06": 0.17, "PBEsol": 0.14}, "initial-state_part_in_r²SCAN_eV": 0.19, "final-state_part_in_r²SCAN_eV": -0.02}], "in_r²SCAN": {"bader_charge_without_and_with_the_hole_e": [2.19, 2.5], "correction_for_the_hole's_images_already_included_eV": 1.66}}, {"line": "Y 3d5/2", "atom": "Y8", "which_is": "surface Y bonded to 5 O, and to N of the species", "atoms_like_it_with_itself": 1, "bond_lengths_ang": {"O": [2.18, 2.23, 2.25, 2.32, 2.46], "species N": [2.46]}, "height_over_the_clean_face's_outermost_heavy_atom_ang": -1.1, "binding_energy_eV": {"r²SCAN": 160.26, "HSE06": 160.37, "PBEsol": 160.15}, "shifts": [{"from": "the substrate's own line", "eV": {"r²SCAN": 0.34, "HSE06": 0.36, "PBEsol": 0.3}, "initial-state_part_in_r²SCAN_eV": 0.3, "final-state_part_in_r²SCAN_eV": 0.04}], "in_r²SCAN": {"bader_charge_without_and_with_the_hole_e": [2.21, 2.52], "correction_for_the_hole's_images_already_included_eV": 1.67}}], "agreement_of_the_functionals": {"shifts_whose_sign_they_agree_on": 8, "shifts_whose_sign_they_disagree_on": 0, "their_mean_span": "0.07 eV, or 6% of the shifts' mean size"}, "clean_face's_top_atoms'_binding_energies_in_r²SCAN_eV": ["Y bonded to 6 O, 1.6 Å deep: 160.32", "Y bonded to 5 O, 1.2 Å deep: 160.03"], "structure": {"about": "In Å, with z along the outward normal. The atoms with lines are numbered, and the rest of the species and the slab's nearest atoms follow.", "cell_ang": [[14.966, 0.0, 0.0], [-7.483, 12.961, 0.0], [0.0, 0.0, 22.0]], "atoms": ["N1 0.00 0.00 0.00", "C2 1.01 -0.80 0.38", "C3 0.80 -2.19 0.60", "C4 3.18 -2.60 0.87", "C5 1.85 -3.06 0.85", "Y6 2.17 0.33 -2.22", "Y7 0.36 -3.30 -2.01", "Y8 -1.72 0.07 -1.76", "C 2.36 -0.34 0.53", "C 3.41 -1.23 0.76", "H 0.33 0.97 0.03", "H 2.55 0.73 0.51", "H 4.41 -0.84 0.87", "H 3.99 -3.28 1.10", "H 1.65 -4.11 1.01", "H -0.23 -2.55 0.66", "O 2.03 -4.60 -1.58", "O -1.30 -1.87 -2.65", "O 0.44 -3.54 -4.21", "O -3.60 -1.03 -1.29", "O 4.30 0.96 -2.52", "O 0.05 0.95 -2.83", "O 2.15 -1.91 -2.48", "O 2.15 2.46 -1.49", "O 2.36 0.19 -4.46", "O -1.50 -4.49 -1.43", "O -3.25 1.28 -3.02", "H -1.51 2.42 0.12", "H 5.95 -4.37 0.30", "O -1.62 2.35 -0.83", "O 6.02 -4.50 -0.65", "Y 0.23 3.21 -2.16", "Y 3.87 -3.45 -2.15", "Y 0.36 1.09 -5.03", "H 6.05 2.14 0.29", "Y 1.99 -2.02 -4.82", "Y -1.52 -2.40 -4.82", "Y 4.33 1.23 -4.83", "Y 4.18 3.21 -1.94", "Y -3.22 -3.14 -1.78"]}, "run_times": ["the ground state of a slab in VASP, in PBEsol and then r²SCAN and then HSE06, with its answer to a field (149 atoms): 3,828 s on 16 vCPUs (AMD EPYC).", "a core hole of a slab in VASP, in PBEsol and then r²SCAN and then HSE06, 8 runs (149 atoms): 2,208 to 3,706 s each on 16 vCPUs (AMD EPYC, Intel Xeon)."]}